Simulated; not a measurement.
{"subject": "Segregation of P in place of Si to the coincidence interface of Si-terminated NiSi2(111) with Si-terminated 3C-SiC(111)", "series": ["Guests in place of Si at the coincidence interface of Si-terminated NiSi2(111) with Si-terminated 3C-SiC(111), in which the guest changes", "P in place of Si at the interfaces of NiSi2 (fluorite), in which the other material or the faces that meet changes"], "method": "Plane-wave PAW r²SCAN, at a cutoff of 480 eV, with no spin–orbit coupling, zero-point energy or entropy. The periodic cell has 212 sites and one guest for every 1.13 nm² of the interface, 11.4 Å from its images. Its size is fixed, and its second interface, whose atoms are held, is 12.8 Å away across the NiSi2. The learned potential PET-MAD proposed forms at the interface from 59 starts. r²SCAN relaxed 7 of those forms, mostly the likeliest to be lowest. The perfect crystal, in a cell of 96 sites, was searched likewise. Throughout, the perfect crystal included, the guest replaces one Si atom. It may prefer another sort of site, which isn't compared here. A guest beside a vacancy wasn't tried, and a large one may lie lower there. Nor was it tried on the sites of the SiC or inside that, where it may lie lower. Relaxations ran to 0.015 eV/Å, looser than the program's default, on 4 k-points with a Gaussian smearing of 0.25 eV. Each energy is a single point on 24 k-points, at a smearing of 0.15 eV, with a search for lower electronic states, extrapolated to no smearing. In those the program solves a few k-points and interpolates to the rest, which isn't its default, and the search's trials take a coarser mesh. The other cells' meshes are about as dense. The other methods are such single points on r²SCAN's lowest structures, scaled to their own volume of NiSi2: PBEsol (390 eV, lengths × 1.0007) and RPBE (390 eV, lengths × 1.0174). Neighbours are an element's atoms up to 1.25 times as far as its nearest. A Bader charge is left out where the program warned that the basins are ill-defined. A segregation energy is a form's energy less that of the guest's lowest form in the perfect crystal, so a negative one means that the interface binds it. Whether the guest would dissolve or precipitate isn't tested.", "known_errors": "In our tests on 6 cases at interfaces, twice the area moved the lowest segregation energy by 0.04 eV on average (8% of the mean size, and at most 0.11 eV), and the change in the work of separation by 0.07 eV on average (8% of the mean size, and at most 0.18 eV). Harder searches on other potentials found a form over 0.05 eV lower, in the bulk or at the interface, in none of 20 random cases, and on the faces in 4 of 20. None of those tests had a compound wire or SiO2. ", "lab_check": "Too few measurements could be compared to pass or fail our segregation energies at interfaces. Against the only one, a loosely measured enthalpy at Al's interface with Al₂O₃, r²SCAN bound the guest too weakly, by 57% of the measured size.", "clean_interface": {"method": "r²SCAN", "surface_cells_of_wire_and_partner": [9, 13], "angle_between_their_shortest_lattice_vectors_deg": 13.9, "wire_strain_percent": 0, "partner_principal_strains_percent": [2.9, 2.9], "wire_thickness_A": 12.8, "partner_thickness_A": 10.1, "wire_atoms_in_a_full_layer": 27, "wire_atoms_added_at_the_interface": 0, "wires_outer_layers": [{"atoms": 27, "spacing_from_the_partners_first_layer_A": 2.88}], "pairs_across_the_interface": {"Ni-C": {"shortest_A": 3.58}, "Ni-Si": {"shortest_A": 2.62, "within_2.82_A": {"pairs_per_nm2": 2.7, "mean_A": 2.62}}, "Si-C": {"shortest_A": 3.05}, "Si-Si": {"shortest_A": 2.33, "within_2.66_A": {"pairs_per_nm2": 8.8, "mean_A": 2.41}}}, "a_layer_of_the_wire": "It has 3 planes, over which its values are means. The outermost plane is 2.20 Å from the partner's first layer.", "work_of_separation_J_m2": 2.63, "work_of_adhesion_against_a_perfect_face_J_m2": 2.63, "work_of_parting_one_layer_within_the_wire_J_m2": 2.3, "found_by": "learned potentials' searches over translations and the number of the wire's formula units, with the lowest forms relaxed in r²SCAN. The orientation and termination were chosen, and the interface was kept sharp."}, "in_the_perfect_crystal": [{"form": "in place of Si", "r²SCAN": {"site_without_the_guest": {"neighbours": "4 Ni at a mean 2.33 Å and 6 Si at a mean 2.69 Å", "Voronoi_volume_A3": 14.0}, "guest_to_neighbours_A": {"Ni": [2.34, 2.34, 2.35, 2.35], "Si": [2.72, 2.73, 2.73, 2.73, 2.73, 2.73]}, "guest_Voronoi_volume_A3": 14.5, "largest_move_of_the_host_A": 0.04, "guest_Bader_charge_e": -0.34}}], "at_the_interface": [{"form": "in place of Si, 1.2 Å from the plane (the roomiest site)", "such_places_per_nm2": 2.65, "r²SCAN": {"site_without_the_guest": {"neighbours": "3 Ni at a mean 2.34 Å and 4 Si at a mean 2.56 Å", "Voronoi_volume_A3": 15.6}, "guest_to_neighbours_A": {"Ni": [2.27, 2.28, 2.34], "Si": [2.3, 2.55, 2.68]}, "guest_Voronoi_volume_A3": 15.5, "largest_move_of_the_host_A": 0.09, "guest_Bader_charge_e": -0.84, "segregation_energy_eV": -0.8}}, {"form": "in place of Si, 1.0 Å from the plane", "such_places_per_nm2": 2.65, "r²SCAN": {"site_without_the_guest": {"neighbours": "3 Ni at a mean 2.30 Å, 6 Si at a mean 2.71 Å and 3 C at a mean 3.29 Å", "Voronoi_volume_A3": 14.3}, "guest_to_neighbours_A": {"Ni": [2.23, 2.25, 2.33], "Si": [2.39, 2.53, 2.77, 2.85, 2.87], "C": [3.0, 3.27, 3.5]}, "guest_Voronoi_volume_A3": 14.3, "largest_move_of_the_host_A": 0.17, "guest_Bader_charge_e": -0.71, "segregation_energy_eV": -0.58}}, {"form": "in place of Si, 1.1 Å from the plane", "such_places_per_nm2": 0.88, "r²SCAN": {"site_without_the_guest": {"neighbours": "3 Ni at a mean 2.31 Å and 4 Si at a mean 2.39 Å", "Voronoi_volume_A3": 13.5}, "guest_to_neighbours_A": {"Ni": [2.25, 2.25, 2.25], "Si": [2.29, 2.45, 2.45, 2.45]}, "guest_Voronoi_volume_A3": 13.3, "largest_move_of_the_host_A": 0.07, "guest_Bader_charge_e": -1.02, "segregation_energy_eV": -0.52}}, {"form": "in place of Si, 1.1 Å from the plane", "such_places_per_nm2": 2.65, "r²SCAN": {"site_without_the_guest": {"neighbours": "3 Ni at a mean 2.36 Å, 4 Si at a mean 2.49 Å and 3 C at a mean 3.50 Å", "Voronoi_volume_A3": 14.9}, "guest_to_neighbours_A": {"Ni": [2.23, 2.34, 2.41], "Si": [2.37, 2.38, 2.44, 2.9], "C": [3.01, 3.62, 3.67]}, "guest_Voronoi_volume_A3": 14.7, "largest_move_of_the_host_A": 0.1, "segregation_energy_eV": -0.5}}, {"form": "in place of Si, 2.4 Å from the plane", "such_places_per_nm2": 0.88, "r²SCAN": {"site_without_the_guest": {"neighbours": "4 Ni at a mean 2.33 Å and 6 Si at a mean 2.70 Å", "Voronoi_volume_A3": 14.0}, "guest_to_neighbours_A": {"Ni": [2.31, 2.31, 2.31, 2.35], "Si": [2.74, 2.74, 2.75, 2.75, 2.75, 2.75]}, "guest_Voronoi_volume_A3": 14.3, "largest_move_of_the_host_A": 0.06, "guest_Bader_charge_e": -0.37, "segregation_energy_eV": 0.03}}, {"form": "in place of Si, 2.6 Å from the plane", "such_places_per_nm2": 2.65, "r²SCAN": {"site_without_the_guest": {"neighbours": "4 Ni at a mean 2.33 Å and 6 Si at a mean 2.68 Å", "Voronoi_volume_A3": 13.7}, "guest_to_neighbours_A": {"Ni": [2.27, 2.28, 2.32, 2.33], "Si": [2.38, 2.69, 2.71, 2.79, 2.84, 2.92]}, "guest_Voronoi_volume_A3": 13.7, "largest_move_of_the_host_A": 0.08, "guest_Bader_charge_e": -0.51, "segregation_energy_eV": 0.12}}, {"form": "in place of Si, 2.7 Å from the plane (the tightest site)", "such_places_per_nm2": 0.88, "r²SCAN": {"site_without_the_guest": {"neighbours": "4 Ni at a mean 2.28 Å and 6 Si at a mean 2.65 Å", "Voronoi_volume_A3": 13.2}, "guest_to_neighbours_A": {"Ni": [2.2, 2.2, 2.2, 2.31], "Si": [2.63, 2.64, 2.64, 2.74, 2.74, 2.74]}, "guest_Voronoi_volume_A3": 13.2, "largest_move_of_the_host_A": 0.05, "guest_Bader_charge_e": -0.32, "segregation_energy_eV": 0.13}}], "lowest_form": {"segregation_energy_eV": {"r²SCAN": -0.8, "PBEsol": -0.65, "RPBE": -0.61}, "agreement": "The methods agree on the sign. In r²SCAN, PBEsol and RPBE the interface binds the guest. They span 0.19 eV, or 24% of the largest."}, "structure": {"about": "The lowest form at the interface, relaxed in r²SCAN, in Å, from the guest outwards. The interface is normal to z.", "cell": [[11.424, 0.0, 0.0], [-5.712, 9.894, 0.0], [0.0, 0.0, 22.908]], "atoms": "P 0.00 0.00 0.00; Ni -1.86 0.91 -0.93; Ni 1.78 1.06 -0.94; Si 0.31 0.27 2.26; Ni -0.24 -2.28 -0.47; Si 1.73 -1.16 -1.46; Si -0.08 2.12 -1.64; Si -2.10 -1.33 -1.50; C -1.44 0.84 2.81; C 0.78 -1.49 2.82; Si -0.54 -2.71 2.09; C 1.65 1.52 2.81; Si -2.82 -0.39 2.24; Si 1.70 3.20 -0.07; Si -3.62 -0.19 -0.02; Si 3.65 0.17 -0.02; Si -1.93 3.11 -0.07; Si 1.79 -3.19 0.12; Si -0.12 -2.30 -2.89; Si 1.81 1.02 -3.16; Si -1.94 0.97 -3.15; Si -1.85 2.64 2.24; Si 2.52 -2.10 2.23; Si -2.16 -3.50 0.13; Si 3.41 0.95 2.24; C -2.26 -2.14 2.84; Si 1.27 3.33 2.24; Ni 3.63 -2.15 -0.71; Ni 1.74 -1.19 -3.80; Ni -0.17 4.26 -0.98; Ni -1.99 -1.24 -3.82; Ni -0.08 2.10 -3.97; Si -3.78 2.14 -1.41; Si 3.82 2.09 -1.45; Si -0.09 -4.48 -1.31; Si -0.11 -0.10 -4.67; Ni -4.00 -2.46 -0.72; C -0.48 3.87 2.82; C 3.83 -0.81 2.87; Si -1.42 0.83 4.73; Si 0.79 -1.49 4.73; Si 1.66 1.55 4.73; C -0.09 -4.52 2.70; Si 3.76 -2.22 -3.02; Si -0.11 4.27 -3.19; C -4.55 0.13 2.87; Si -3.49 -3.46 2.24; C -0.96 -0.95 5.35; Si -4.00 -2.31 -3.03; C -3.62 3.11 2.82; C 3.05 -3.82 2.83; Si -2.27 -2.19 4.72; Ni 3.74 2.12 -3.78; C -0.09 2.08 5.34; C 2.10 -0.23 5.35; Si 5.62 -1.21 -0.02; Ni -5.62 1.00 -0.69; Ni -3.84 2.15 -3.76; Ni -0.09 -4.49 -3.66; Si -5.02 1.91 2.23; Si 1.81 -3.37 -4.48; Si 3.70 -0.09 -4.60; Ni -3.85 4.45 -0.48; Si 3.67 -4.39 -1.47; Si 1.83 3.18 -4.66; Si -2.01 -3.42 -4.49; Si -1.98 3.21 -4.66; C 2.57 4.63 2.83; Si -3.88 -0.09 -4.60; Si -0.51 3.87 4.73; Si 3.84 -0.75 4.74; Si 5.62 -1.22 2.31; C 1.24 -3.27 5.31; C -3.18 1.34 5.35; Si -5.62 3.12 0.11; Si -0.09 -4.51 4.65; Si -3.89 4.32 -2.89; Si 1.81 -1.17 -6.14; Si 5.42 -3.60 -0.02; Si -4.51 0.09 4.74; Si -5.75 0.91 -3.00; Si -1.97 -1.22 -6.14; Si -0.09 2.09 -6.25; Si -4.01 4.85 2.08; Si -3.62 3.11 4.72; C 2.97 2.84 5.34; Si 3.01 -3.79 4.71; Si 4.85 -4.22 2.24; C -4.02 -1.69 5.31; C -1.83 -3.98 5.31; Ni 3.68 -4.49 -3.80; Ni -0.07 -0.07 -7.01; Ni 5.62 -1.20 -4.02; Si 2.56 4.63 4.73; C -2.28 4.35 5.34; C 4.32 -2.53 5.31; Si -0.96 -0.95 7.25; C 5.14 0.57 5.31; C 6.16 -2.97 2.87; Si 3.71 2.12 -6.13; Si -0.09 -4.50 -6.01; Si -3.85 2.07 -6.12; Si -0.09 2.08 7.25; Si 2.10 -0.23 7.24; C -6.77 2.32 2.83; Ni 1.81 -3.37 -6.77; Ni -2.02 -3.43 -6.78; Ni 3.67 -0.03 -6.96; C 0.35 0.30 7.86; Si -0.13 -2.33 -7.52; Ni 1.77 3.18 -7.00; Ni -1.97 3.15 -7.01; Ni -3.81 -0.11 -6.96; Si -5.76 3.18 -4.46; Si -3.19 1.34 7.24; Si 5.62 -3.42 -4.61; Si 1.24 -3.27 7.23; Si 1.83 1.02 -7.91; Si -1.98 0.97 -7.91; Si 6.11 -2.99 4.75; C -2.72 -0.41 7.84; Si 2.97 2.84 7.25; C -0.50 -2.72 7.86; C -5.39 3.61 5.31; Si -4.02 -1.69 7.19; Si -1.83 -3.98 7.23; Si 3.70 -4.53 -6.14; C -1.85 2.59 7.86; C 2.58 -2.02 7.82; Si -7.15 4.09 2.08; Si 5.62 -1.21 -6.28; Si -6.72 2.34 4.71; C 3.39 1.05 7.84; C 1.23 3.35 7.86; Ni -7.60 4.19 -0.49; Si 4.32 -2.52 7.19; Si -2.28 4.36 7.24; Si 3.69 -2.27 -7.65; Si 5.14 0.56 7.19; Si -3.91 -2.35 -7.65; Si 7.54 -4.61 -1.44; Si -0.12 4.28 -7.91; Si -7.68 4.28 -2.90; C -3.58 -3.45 7.82; Si -0.06 -0.10 -9.35; Ni -5.76 3.18 -6.75; C -4.98 1.82 7.82; Si -3.90 4.33 -7.52; Ni 5.58 -3.49 -6.96; C 5.62 -1.21 7.66; Ni 7.56 -4.56 -3.79; Si -5.76 1.00 -7.64; C 6.53 -4.76 5.35; Si -5.39 3.61 7.23; Si 0.37 0.29 9.75; Si 1.73 -3.31 -9.15; Ni -0.22 -2.35 -9.71; Si -2.04 -3.53 -9.15; Si 1.79 3.20 -9.35; Si -2.00 3.15 -9.35; C -4.05 4.84 7.86; C 4.77 -4.28 7.84; Si -2.76 -0.39 9.76; Si -0.46 -2.70 9.78; Si -3.80 -0.28 -9.43; Si 3.81 0.05 -9.43; Si -1.87 2.58 9.75; Si 2.67 -2.02 9.73; Si 3.39 1.00 9.76; Si 1.23 3.38 9.75; C 0.94 -1.46 10.33; C -1.37 0.86 10.40; Ni -1.91 0.87 -10.33; Ni 1.87 1.11 -10.33; C 1.61 1.58 10.40; Si 7.49 -4.54 -6.14; Ni 3.56 -2.12 -9.87; C -2.22 -2.12 10.33; Si 6.53 -4.75 7.24; Si -3.62 -3.36 9.73; Si 1.53 -1.28 -10.75; Ni -3.98 -2.54 -9.87; C 3.98 -0.75 10.23; Si -2.09 -1.60 -10.75; C -0.50 3.81 10.40; Si -5.03 1.75 9.73; Si 5.62 -1.21 9.49; Si -0.09 2.08 -10.97; Ni -0.23 4.26 -10.33; C -4.57 -0.03 10.23; Si -5.68 3.20 -9.15; C -0.09 -4.51 10.37; Ni -3.87 4.41 -9.71; C -3.67 2.96 10.33; Ni -5.56 1.02 -9.87; C -7.15 4.13 7.86; Si 5.43 -3.41 -9.43; C 3.05 -3.86 10.33; Si -7.66 4.26 -7.52; Si -0.09 -4.51 -10.64; Si -4.05 4.80 9.78; C 2.46 4.75 10.33; Si -3.82 2.36 -10.75; Si 4.82 -4.26 9.76; Si 4.11 2.19 -10.75; Si 3.43 -4.23 -10.75; C 6.04 -2.87 10.23; Si 5.62 -1.21 -11.02; C -6.81 2.34 10.33; Si -7.18 4.15 9.78; Ni -7.61 4.19 -9.71; Si 7.73 -4.72 -10.75"}, "run_times": ["relaxations with the learned potential PET-MAD, which propose the guest's sites, 2 runs (96 to 212 atoms): 55 to 524 s each on 16 vCPUs (AMD EPYC, Intel Xeon).", "r²SCAN relaxation, 11 runs (96 to 212 atoms): 52 to 362 s each on 8 vCPUs (AMD EPYC, AMD EPYC 9755).", "r²SCAN single point, with a search for lower electronic states, in the DFT code, 2 runs (96 atoms): 378 to 416 s each on 8 vCPUs (AMD EPYC).", "PBEsol stresses of the perfect crystal, for its lattice, in the DFT code (3 atoms): 6 s on 16 vCPUs (AMD EPYC).", "PBEsol single point, with a search for lower electronic states, in the DFT code, 2 runs (96 atoms): 196 to 225 s each on 8 vCPUs (AMD EPYC 9755, Intel Xeon).", "RPBE stresses of the perfect crystal, for its lattice, in the DFT code (3 atoms): 6 s on 16 vCPUs (AMD EPYC).", "RPBE single point, with a search for lower electronic states, in the DFT code, 2 runs (96 atoms): 192 to 258 s each on 8 vCPUs (AMD EPYC, AMD EPYC 9755).", "r²SCAN single point, with a search for lower electronic states, in the DFT code, 8 runs (212 atoms): 518 to 1,089 s each on 16 vCPUs (AMD EPYC, AMD EPYC 9755, Intel Xeon 6975P-C).", "PBEsol single point, with a search for lower electronic states, in the DFT code (212 atoms): 30 s on one H100.", "PBEsol single point, with a search for lower electronic states, in the DFT code (212 atoms): 421 s on 16 vCPUs (AMD EPYC).", "RPBE single point, with a search for lower electronic states, in the DFT code (212 atoms): 21 s on one H100.", "RPBE single point, with a search for lower electronic states, in the DFT code (212 atoms): 365 s on 16 vCPUs (Intel Xeon)."]}